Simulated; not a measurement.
{"formula": "Mg2In2Te5", "space_group": "P-3m1", "property": "large polarons", "method": {"name": "r²SCAN+rVV10, by Fröhlich's model and Feynman's solution of it, from the band masses, the Born charges and the vibrations at Γ, with the response to a field in r²SCAN", "program": "dft", "known_error": "In our tests on six simple semiconductors and halides, the electrons' coupling lay within 20% of the value that follows from measurements in five (listed by Devreese, arXiv:cond-mat/0004497) and was half of it in CuCl (whose measured phonon we took from memory), and holes, edges of d or f bands and compounds of Pb, Bi or Po weren't tested."}, "notes": ["Spin–orbit coupling is left out. Where an edge is made of the levels of In or Te, other than s levels, it can change that carrier's mass severalfold, and the other values change with the mass.", "Masses are in electron masses, at the polar phonons' energy from each band edge, and α is the Fröhlich coupling. The model leaves out short-range forces, which can trap a carrier whatever its α.", "Here k is in the reciprocal vectors of the cell that is given.", "The remaining notes are on the crystal's structure and ground state.", "Without spin–orbit coupling, a narrow gap in r²SCAN+rVV10 of a compound of Sb, Te, Hg or Tl can be too wide as well as too narrow.", "With spin–orbit coupling a gap in r²SCAN+rVV10 is usually too narrow, so it needn't be nearer the real one than the gap without."], "caution": "Some of these results are doubtful; see the notes after them.", "structure": {"cell": {"a": 4.343, "c": 17.788}, "sites": [["Mg", "2d", "1/3", "2/3", 0.0967], ["In", "2d", "1/3", "2/3", 0.6706], ["Te", "1a", 0, 0, 0], ["Te", "2d", "1/3", "2/3", 0.4049], ["Te", "2d", "1/3", "2/3", 0.8228]], "relaxed_in": "r²SCAN+rVV10", "starting_structure": "a calculated one, made by putting other elements into a structure from the Materials Project or the Crystallography Open Database and relaxing it with the learned potential PET-OMat"}, "values": {"electron_frohlich_coupling": 0.561, "electron_polaron_binding_meV": 11, "electron_polaron_mass_m_e": 0.13, "hole_frohlich_coupling": 1.84, "hole_polaron_binding_meV": 36, "hole_polaron_mass_m_e": 1.7, "mean_longitudinal_polar_phonon_meV": 19}, "ground_state": {"method": "r²SCAN+rVV10", "program": "dft", "energy_above_hull_meV_per_atom": 20, "magnetic_order": "none"}, "notes_on_the_results": {"notes": ["ε∞ is 8.05 and ε₀ is 15.1, and 1/ε∞ − 1/ε₀, as a mean over directions, is 0.0573. The longitudinal polar modes that screen most lie between 7 and 29 meV. One mean stands for them only roughly.", "Electrons, at Γ: the conductivity mass is 0.12, and α uses ⟨√m⟩² = 0.12. Summed over the polar modes, α is 0.56, and with a mean phonon of 19 meV the length √(ħ/2mω) is 41.2 Å. The polaron is bound by 10.5 meV, and its mass is 0.13. Another valley at M, 0.08 eV further from the gap, is left out.", "Holes, at a point near k = (0.1, 0, 0.17): the conductivity mass is 0.91, and α uses ⟨√m⟩² = 1.5. Summed over the polar modes, α is 1.84, and with a mean phonon of 19 meV the length √(ħ/2mω) is 11.4 Å. The polaron is bound by 35.8 meV, and its mass is 1.7. With the band's anisotropy, the coupling adds to the polaron's mass, to first order, as α = 3.20 would in a round band. By direction and band, the masses run from about 0.30 to 22 or more, so one mass stands for them only roughly. At Γ the valence bands are within 0.03 eV of this edge, which a parabola with that conductivity mass wouldn't be, so the holes' values are rough.", "Each band within 0.12 eV of an edge is calculated out to 0.4 Å⁻¹ from it, and interpolated smoothly between the calculated directions. The conductivity mass is from the carriers' mean squared speed in those bands, by Boltzmann's weights. Their kT is set to two fifths of the phonons' energy, so that a parabolic band's current would be carried at that energy.", "For the coupling and the range of masses, a band is taken as a parabola in each direction, which understates α and the polaron's mass where it flattens further out. Where it doesn't reach the phonons' energy, the parabola is fitted where it comes nearest to that, and is rough. In the coupling, a split-off band counts by its Boltzmann factor at 300 K, or is left out if it's over 0.04 eV away and flat in some direction. A polaron's mass is the conductivity mass times the factor that Feynman's whole solution gives for the ellipsoid that best fits its band.", "With so narrow a calculated gap, ε∞ and a light band's mass can be far off, and the polarons' values with them.", "The remaining notes are on the crystal's structure and ground state.", "The crystal's relaxation moved far from the starting structure."]}, "run_times": {"this_property": ["r²SCAN+rVV10 finite-difference Γ-point phonons with their ground state (9 atoms, 98 k-points): 67 s on 16 vCPUs (Intel Xeon).", "r²SCAN DFPT permittivity and Born charges with their ground state (9 atoms, 98 k-points, 300-point k-mesh for the density and further k-points of its own for the field's response): 89 s on 16 vCPUs (AMD EPYC).", "r²SCAN+rVV10 single point with band energies, 5 runs (9 atoms, 98 k-points): from 8 s (bands at 1 k-point) to 15 s (bands at 25 k-points) on 4 vCPUs, summing to 58 s.", "r²SCAN+rVV10 single point with band energies (9 atoms, 98 k-points, bands at 197 k-points): 11 s on 16 vCPUs (Intel Xeon).", "r²SCAN+rVV10 single point with band energies (9 atoms, 98 k-points, bands at 197 k-points): 42 s on 4 vCPUs (Intel Xeon).", "Together these used 51 vCPU-minutes."]}}